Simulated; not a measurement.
{"material": "amorphous LuPO₄ on 4H-SiC", "family": "amorphous insulators on GaN and silicon carbide", "design": {"channel": "4H-SiC", "host": "Lu", "guest": "P", "share": 0.5, "nitrogen": 0}, "what": "one periodic stack of amorphous LuPO₄ and 4H-SiC(0001), with two interfaces", "formula": "Lu16C120H24O76P16Si120", "method": "Quenched from the melt with the learned potential PET-MAD, and partly relaxed in r²SCAN with the channel's inner planes held. The barriers use this stack's line-up, HSE06 edges for the channel, and dielectric-dependent PBE0 edges for the vibrating glass. The channel is two mirrored halves, whose backs are capped with hydrogen and face each other across a gap.", "check_against_measurements": {"summary": "Barriers for holes were compared with 18 photoemission values from three groups, mostly of simple oxides on GaN. A change of insulator within one group's values was 0.63 eV off, against 1.03 eV for predicting no change, but among the metal oxides alone it was hardly better than predicting no change. Barriers for electrons failed the same check (1.6 eV off, no better than no change), and oxynitrides, the interface's own dipole and the other properties are unchecked.", "properties": {"barrier for holes": {"bar": "missed, with an error in a change of 0.63 eV, where 0.5 was allowed and predicting no change gives 1.03", "least_change_taken_as_resolved": "0.65 eV"}}, "failed": {"barrier for electrons": "an error in a change of 1.63 eV, against a bar of 0.50 and 1.60 for predicting no change"}}, "known_limit": "Against 12 measured cases on GaN and SiC, ten of this method's conduction edges were within about 0.8 eV, as often high as low. MgO's was about 3 eV too low, and that of an oxide of Al and Ti 1.5 eV too high. So a change in the barrier for electrons between insulators was no better than predicting none.", "caveats": ["By our own rule, a cell is partly crystallised if its cations' strongest Bragg peak is over half a perfect crystal's. Glassy ones have 0.15 to 0.4 of it, and some lie between.", "The hybrid's gaps of these glasses can miss those of real films by about 2 eV either way. Silica's is 9.9 eV against a measured 8.9 (Afanas'ev and Stesmans, 2000), and MgO's barriers on GaN are 2.3 eV for holes and 0.1 for electrons, against a measured 1.2 and 2.8 (Supardan and colleagues, 2019)."], "quench_ps": 13.8, "partly_crystallised": false, "strongest_bragg_peak_of_the_cations": 0.299, "barriers_ev": {"electrons": 3.439, "holes": 1.539}, "r2scan_gap_at_one_k_point_ev": 2.25, "largest_force_left_ev_angstrom": 0.087, "structure_from_learned_potential": {"lattice_angstrom": [[9.228, 5.328, 0.0], [-9.228, 5.328, 0.0], [0.0, 0.0, 44.573]], "sites_fractional": [["Si", 0.9986, 0.4966, 0.6141], ["Si", 0.1664, 0.8336, 0.6133], ["Si", 0.9985, 0.0016, 0.6159], ["Si", 0.1748, 0.3329, 0.6137], ["Si", 0.3284, 0.6651, 0.6145], ["Si", 0.3319, 0.1673, 0.6074], ["Si", 0.4961, 0.5083, 0.616], ["Si", 0.6668, 0.8366, 0.617], ["Si", 0.5001, 0.0001, 0.614], ["Si", 0.6663, 0.3386, 0.618], ["Si", 0.8332, 0.6659, 0.617], ["Si", 0.8386, 0.1708, 0.6148], ["C", 0.162, 0.6659, 0.6002], ["C", 0.3342, 0.0008, 0.5998], ["C", 0.164, 0.162, 0.5989], ["C", 0.3335, 0.5026, 0.5994], ["C", 0.4992, 0.8336, 0.6013], ["C", 0.4988, 0.3377, 0.6026], ["C", 0.6675, 0.6687, 0.6021], ["C", 0.8331, 0.0023, 0.6014], ["C", 0.6679, 0.1702, 0.6028], ["C", 0.8326, 0.4997, 0.6016], ["C", 0.9989, 0.8341, 0.6019], ["C", 0.0046, 0.334, 0.6006], ["Si", 0.1651, 0.6658, 0.558], ["Si", 0.3332, 0.9996, 0.5571], ["Si", 0.1655, 0.1654, 0.557], ["Si", 0.3338, 0.501, 0.5579], ["Si", 0.5005, 0.8332, 0.5587], ["Si", 0.5006, 0.3353, 0.5583], ["Si", 0.6667, 0.6673, 0.5592], ["Si", 0.8329, 0.0002, 0.5588], ["Si", 0.6675, 0.1675, 0.559], ["Si", 0.8332, 0.5002, 0.5589], ["Si", 0.9989, 0.8328, 0.5588], ["Si", 0.0009, 0.3336, 0.5582], ["C", 0.1667, 0.5, 0.5443], ["C", 0.3333, 0.8333, 0.5443], ["C", 0.1667, 1.0, 0.5443], ["C", 0.3333, 0.3333, 0.5443], ["C", 0.5, 0.6667, 0.5443], ["C", 0.5, 0.1667, 0.5443], ["C", 0.6667, 0.5, 0.5443], ["C", 0.8333, 0.8333, 0.5443], ["C", 0.6667, 1.0, 0.5443], ["C", 0.8333, 0.3333, 0.5443], ["C", 0.0, 0.6667, 0.5443], ["C", 0.0, 0.1667, 0.5443], ["Si", 0.1667, 0.5, 0.5018], ["Si", 0.3333, 0.8333, 0.5018], ["Si", 0.1667, 1.0, 0.5018], ["Si", 0.3333, 0.3333, 0.5018], ["Si", 0.5, 0.6667, 0.5018], ["Si", 0.5, 0.1667, 0.5018], ["Si", 0.6667, 0.5, 0.5018], ["Si", 0.8333, 0.8333, 0.5018], ["Si", 0.6667, 1.0, 0.5018], ["Si", 0.8333, 0.3333, 0.5018], ["Si", 0.0, 0.6667, 0.5018], ["Si", 0.0, 0.1667, 0.5018], ["C", 0.1667, 0.6667, 0.4877], ["C", 0.3333, 0.0, 0.4877], ["C", 0.1667, 0.1667, 0.4877], ["C", 0.3333, 0.5, 0.4877], ["C", 0.5, 0.8333, 0.4877], ["C", 0.5, 0.3333, 0.4877], ["C", 0.6667, 0.6667, 0.4877], ["C", 0.8333, 0.0, 0.4877], ["C", 0.6667, 0.1667, 0.4877], ["C", 0.8333, 0.5, 0.4877], ["C", 0.0, 0.8333, 0.4877], ["C", 0.0, 0.3333, 0.4877], ["Si", 0.1667, 0.6667, 0.4453], ["Si", 0.3333, 0.0, 0.4453], ["Si", 0.1667, 0.1667, 0.4453], ["Si", 0.3333, 0.5, 0.4453], ["Si", 0.5, 0.8333, 0.4453], ["Si", 0.5, 0.3333, 0.4453], ["Si", 0.6667, 0.6667, 0.4453], ["Si", 0.8333, 0.0, 0.4453], ["Si", 0.6667, 0.1667, 0.4453], ["Si", 0.8333, 0.5, 0.4453], ["Si", 0.0, 0.8333, 0.4453], ["Si", 0.0, 0.3333, 0.4453], ["C", 1.0, 0.5, 0.4314], ["C", 0.1667, 0.8333, 0.4314], ["C", 0.0, 0.0, 0.4314], ["C", 0.1667, 0.3333, 0.4314], ["C", 0.3333, 0.6667, 0.4314], ["C", 0.3333, 0.1667, 0.4314], ["C", 0.5, 0.5, 0.4314], ["C", 0.6667, 0.8333, 0.4314], ["C", 0.5, 1.0, 0.4314], ["C", 0.6667, 0.3333, 0.4314], ["C", 0.8333, 0.6667, 0.4314], ["C", 0.8333, 0.1667, 0.4314], ["Si", 1.0, 0.5, 0.3889], ["Si", 0.1667, 0.8333, 0.3889], ["Si", 0.0, 0.0, 0.3889], ["Si", 0.1667, 0.3333, 0.3889], ["Si", 0.3333, 0.6667, 0.3889], ["Si", 0.3333, 0.1667, 0.3889], ["Si", 0.5, 0.5, 0.3889], ["Si", 0.6667, 0.8333, 0.3889], ["Si", 0.5, 1.0, 0.3889], ["Si", 0.6667, 0.3333, 0.3889], ["Si", 0.8333, 0.6667, 0.3889], ["Si", 0.8333, 0.1667, 0.3889], ["C", 0.1667, 0.6667, 0.3747], ["C", 0.3333, 0.0, 0.3747], ["C", 0.1667, 0.1667, 0.3747], ["C", 0.3333, 0.5, 0.3747], ["C", 0.5, 0.8333, 0.3747], ["C", 0.5, 0.3333, 0.3747], ["C", 0.6667, 0.6667, 0.3747], ["C", 0.8333, 0.0, 0.3747], ["C", 0.6667, 0.1667, 0.3747], ["C", 0.8333, 0.5, 0.3747], ["C", 0.0, 0.8333, 0.3747], ["C", 0.0, 0.3333, 0.3747], ["H", 0.1667, 0.6667, 0.3507], ["H", 0.3333, 0.0, 0.3507], ["H", 0.1667, 0.1667, 0.3507], ["H", 0.3333, 0.5, 0.3507], ["H", 0.5, 0.8333, 0.3507], ["H", 0.5, 0.3333, 0.3507], ["H", 0.6667, 0.6667, 0.3507], ["H", 0.8333, 0.0, 0.3507], ["H", 0.6667, 0.1667, 0.3507], ["H", 0.8333, 0.5, 0.3507], ["H", 0.0, 0.8333, 0.3507], ["H", 0.0, 0.3333, 0.3507], ["Si", 0.9969, 0.5008, 0.0011], ["Si", 0.1655, 0.8396, 0.9995], ["Si", 0.9946, 0.0018, 0.0025], ["Si", 0.1668, 0.336, 0.9987], ["Si", 0.3328, 0.6662, 0.9982], ["Si", 0.3309, 0.1645, 0.9998], ["Si", 0.4991, 0.501, 0.9998], ["Si", 0.6719, 0.8382, 0.0004], ["Si", 0.5013, 0.9983, 0.9992], ["Si", 0.6668, 0.3356, 0.0023], ["Si", 0.8318, 0.664, 0.0039], ["Si", 0.8344, 0.174, 0.9986], ["C", 0.1654, 0.6707, 0.0122], ["C", 0.3346, 0.0001, 0.0134], ["C", 0.1659, 0.1669, 0.0135], ["C", 0.3329, 0.5013, 0.0142], ["C", 0.5016, 0.8334, 0.0129], ["C", 0.4972, 0.3317, 0.0135], ["C", 0.6668, 0.669, 0.0143], ["C", 0.8318, 0.0057, 0.015], ["C", 0.6643, 0.1667, 0.0135], ["C", 0.8326, 0.4989, 0.0168], ["C", 0.9989, 0.8349, 0.0145], ["C", 0.001, 0.3369, 0.0138], ["Si", 0.1666, 0.6673, 0.0559], ["Si", 0.3339, 1.0, 0.0564], ["Si", 0.167, 0.1674, 0.0564], ["Si", 0.333, 0.5003, 0.0561], ["Si", 0.5004, 0.8331, 0.0561], ["Si", 0.4988, 0.3327, 0.0565], ["Si", 0.666, 0.6672, 0.0569], ["Si", 0.8328, 0.0013, 0.057], ["Si", 0.6661, 0.1662, 0.0564], ["Si", 0.8334, 0.4994, 0.058], ["Si", 0.0003, 0.8336, 0.0571], ["Si", 0.0004, 0.3341, 0.0563], ["C", 0.1667, 0.5, 0.0705], ["C", 0.3333, 0.8333, 0.0705], ["C", 0.1667, 1.0, 0.0705], ["C", 0.3333, 0.3333, 0.0705], ["C", 0.5, 0.6667, 0.0705], ["C", 0.5, 0.1667, 0.0705], ["C", 0.6667, 0.5, 0.0705], ["C", 0.8333, 0.8333, 0.0705], ["C", 0.6667, 1.0, 0.0705], ["C", 0.8333, 0.3333, 0.0705], ["C", 0.0, 0.6667, 0.0705], ["C", 0.0, 0.1667, 0.0705], ["Si", 0.1667, 0.5, 0.113], ["Si", 0.3333, 0.8333, 0.113], ["Si", 0.1667, 1.0, 0.113], ["Si", 0.3333, 0.3333, 0.113], ["Si", 0.5, 0.6667, 0.113], ["Si", 0.5, 0.1667, 0.113], ["Si", 0.6667, 0.5, 0.113], ["Si", 0.8333, 0.8333, 0.113], ["Si", 0.6667, 1.0, 0.113], ["Si", 0.8333, 0.3333, 0.113], ["Si", 0.0, 0.6667, 0.113], ["Si", 0.0, 0.1667, 0.113], ["C", 0.1667, 0.6667, 0.1271], ["C", 0.3333, 0.0, 0.1271], ["C", 0.1667, 0.1667, 0.1271], ["C", 0.3333, 0.5, 0.1271], ["C", 0.5, 0.8333, 0.1271], ["C", 0.5, 0.3333, 0.1271], ["C", 0.6667, 0.6667, 0.1271], ["C", 0.8333, 0.0, 0.1271], ["C", 0.6667, 0.1667, 0.1271], ["C", 0.8333, 0.5, 0.1271], ["C", 0.0, 0.8333, 0.1271], ["C", 0.0, 0.3333, 0.1271], ["Si", 0.1667, 0.6667, 0.1695], ["Si", 0.3333, 0.0, 0.1695], ["Si", 0.1667, 0.1667, 0.1695], ["Si", 0.3333, 0.5, 0.1695], ["Si", 0.5, 0.8333, 0.1695], ["Si", 0.5, 0.3333, 0.1695], ["Si", 0.6667, 0.6667, 0.1695], ["Si", 0.8333, 0.0, 0.1695], ["Si", 0.6667, 0.1667, 0.1695], ["Si", 0.8333, 0.5, 0.1695], ["Si", 0.0, 0.8333, 0.1695], ["Si", 0.0, 0.3333, 0.1695], ["C", 1.0, 0.5, 0.1835], ["C", 0.1667, 0.8333, 0.1835], ["C", 0.0, 0.0, 0.1835], ["C", 0.1667, 0.3333, 0.1835], ["C", 0.3333, 0.6667, 0.1835], ["C", 0.3333, 0.1667, 0.1835], ["C", 0.5, 0.5, 0.1835], ["C", 0.6667, 0.8333, 0.1835], ["C", 0.5, 1.0, 0.1835], ["C", 0.6667, 0.3333, 0.1835], ["C", 0.8333, 0.6667, 0.1835], ["C", 0.8333, 0.1667, 0.1835], ["Si", 1.0, 0.5, 0.226], ["Si", 0.1667, 0.8333, 0.226], ["Si", 0.0, 0.0, 0.226], ["Si", 0.1667, 0.3333, 0.226], ["Si", 0.3333, 0.6667, 0.226], ["Si", 0.3333, 0.1667, 0.226], ["Si", 0.5, 0.5, 0.226], ["Si", 0.6667, 0.8333, 0.226], ["Si", 0.5, 1.0, 0.226], ["Si", 0.6667, 0.3333, 0.226], ["Si", 0.8333, 0.6667, 0.226], ["Si", 0.8333, 0.1667, 0.226], ["C", 0.1667, 0.6667, 0.2401], ["C", 0.3333, 0.0, 0.2401], ["C", 0.1667, 0.1667, 0.2401], ["C", 0.3333, 0.5, 0.2401], ["C", 0.5, 0.8333, 0.2401], ["C", 0.5, 0.3333, 0.2401], ["C", 0.6667, 0.6667, 0.2401], ["C", 0.8333, 0.0, 0.2401], ["C", 0.6667, 0.1667, 0.2401], ["C", 0.8333, 0.5, 0.2401], ["C", 0.0, 0.8333, 0.2401], ["C", 0.0, 0.3333, 0.2401], ["H", 0.1667, 0.6667, 0.2641], ["H", 0.3333, 0.0, 0.2641], ["H", 0.1667, 0.1667, 0.2641], ["H", 0.3333, 0.5, 0.2641], ["H", 0.5, 0.8333, 0.2641], ["H", 0.5, 0.3333, 0.2641], ["H", 0.6667, 0.6667, 0.2641], ["H", 0.8333, 0.0, 0.2641], ["H", 0.6667, 0.1667, 0.2641], ["H", 0.8333, 0.5, 0.2641], ["H", 0.0, 0.8333, 0.2641], ["H", 0.0, 0.3333, 0.2641], ["O", 0.9641, 0.5016, 0.9634], ["O", 0.2055, 0.7153, 0.786], ["O", 0.7021, 0.8566, 0.9628], ["O", 0.3965, 0.6079, 0.7946], ["O", 0.0578, 0.3803, 0.8459], ["O", 0.5654, 0.1479, 0.7751], ["O", 0.3311, 0.6636, 0.9624], ["P", 0.9718, 0.7032, 0.844], ["Lu", 0.5563, 0.8156, 0.8609], ["O", 0.6311, 0.5929, 0.6976], ["P", 0.8991, 0.2824, 0.8518], ["O", 0.0573, 0.1431, 0.7279], ["P", 0.0284, 0.7865, 0.7182], ["O", 0.5469, 0.4595, 0.8658], ["O", 0.393, 0.8297, 0.8362], ["O", 0.8808, 0.1453, 0.8688], ["O", 0.2018, 0.311, 0.6476], ["O", 0.9583, 0.5589, 0.7584], ["O", 0.8329, 0.3299, 0.6962], ["O", 0.8388, 0.6683, 0.6536], ["O", 0.9527, 0.7652, 0.8145], ["Lu", 0.6574, 0.3593, 0.8381], ["O", 0.0384, 0.668, 0.7003], ["P", 0.2751, 0.1362, 0.8229], ["O", 0.5044, 0.4993, 0.9641], ["O", 0.0826, 0.6561, 0.8434], ["O", 0.9259, 0.9625, 0.7656], ["O", 0.3206, 0.1407, 0.962], ["P", 0.5348, 0.1835, 0.7426], ["O", 0.2517, 0.2266, 0.7991], ["Lu", 0.7628, 0.4874, 0.6925], ["O", 0.3054, 0.3808, 0.8951], ["O", 0.1665, 0.0961, 0.8484], ["O", 0.8329, 0.1877, 0.9631], ["O", 0.8194, 0.5721, 0.8525], ["O", 0.989, 0.4726, 0.6522], ["O", 0.8519, 0.8045, 0.9261], ["Lu", 0.8314, 0.2186, 0.9159], ["O", 0.6766, 0.8475, 0.6531], ["Lu", 0.1774, 0.1817, 0.6846], ["Lu", 0.7531, 0.6554, 0.8893], ["O", 0.336, 0.8639, 0.6954], ["O", 0.7638, 0.8384, 0.8695], ["O", 0.8536, 0.156, 0.7558], ["O", 0.8616, 0.0344, 0.9206], ["O", 0.1386, 0.0257, 0.9191], ["O", 0.4993, 0.985, 0.9619], ["O", 0.3675, 0.3878, 0.6989], ["P", 0.4751, 0.5368, 0.6875], ["O", 0.8159, 0.5082, 0.919], ["O", 0.3065, 0.6541, 0.6494], ["Lu", 0.9852, 0.0003, 0.878], ["O", 0.5568, 0.0814, 0.7216], ["O", 0.0722, 0.3559, 0.6889], ["O", 0.1979, 0.592, 0.7382], ["Lu", 0.2027, 0.6062, 0.6906], ["O", 0.1121, 0.8449, 0.7472], ["Lu", 0.3962, 0.9234, 0.7967], ["P", 0.496, 0.9947, 0.9267], ["O", 0.8608, 0.7076, 0.7244], ["O", 0.787, 0.9584, 0.7181], ["O", 0.9954, 0.8029, 0.8713], ["O", 0.4316, 0.1969, 0.8339], ["P", 0.844, 0.9202, 0.9432], ["O", 0.6534, 0.3415, 0.7357], ["O", 0.3439, 0.9855, 0.9211], ["P", 0.9027, 0.057, 0.7428], ["O", 0.1637, 0.871, 0.9621], ["O", 0.6262, 0.8231, 0.8143], ["O", 0.6923, 0.3655, 0.9652], ["O", 0.1703, 0.3377, 0.9629], ["O", 0.828, 0.338, 0.875], ["P", 0.9355, 0.3303, 0.6735], ["O", 0.7318, 0.4535, 0.7966], ["O", 0.4757, 0.9938, 0.651], ["O", 0.502, 0.8795, 0.9089], ["Lu", 0.5492, 0.8834, 0.7188], ["O", 0.196, 0.8453, 0.6501], ["P", 0.3331, 0.9541, 0.6691], ["O", 0.9735, 0.9915, 0.9658], ["Lu", 0.171, 0.0689, 0.7631], ["O", 0.6377, 0.6854, 0.7694], ["O", 0.07, 0.4501, 0.7862], ["Lu", 0.8189, 0.3275, 0.7758], ["O", 0.6644, 0.3575, 0.6534], ["Lu", 0.8257, 0.6642, 0.7758], ["P", 0.8253, 0.5049, 0.952], ["O", 0.5169, 0.8393, 0.7653], ["O", 0.379, 0.1549, 0.7409], ["Lu", 0.3455, 0.5007, 0.9384], ["O", 0.4862, 0.5289, 0.6522], ["O", 0.6106, 0.145, 0.9173], ["O", 0.8609, 0.1947, 0.6525], ["O", 0.4378, 0.653, 0.6985], ["Lu", 0.829, 0.8327, 0.6816], ["P", 0.233, 0.0072, 0.9404], ["P", 0.4355, 0.497, 0.8785], ["O", 0.2432, 0.9977, 0.8034], ["Lu", 0.2249, 0.5847, 0.8256], ["O", 0.8318, 0.6391, 0.9671], ["P", 0.1123, 0.583, 0.7658], ["P", 0.5452, 0.7323, 0.7869], ["O", 0.7994, 0.2518, 0.8238], ["O", 0.3942, 0.5799, 0.8559], ["O", 0.057, 0.9168, 0.6986], ["O", 0.3256, 0.0917, 0.6723], ["O", 0.5271, 0.6174, 0.9026], ["O", 0.0003, 0.0126, 0.6522]]}, "structure_after_r2scan": {"lattice_angstrom": [[9.228, 5.328, 0.0], [-9.228, 5.328, 0.0], [0.0, 0.0, 44.573]], "sites_fractional": [["Si", 0.9991, 0.495, 0.6141], ["Si", 0.1668, 0.8322, 0.6133], ["Si", 0.9989, 0.0003, 0.6158], ["Si", 0.176, 0.3311, 0.6136], ["Si", 0.3291, 0.6634, 0.6144], ["Si", 0.3319, 0.1665, 0.6084], ["Si", 0.4968, 0.5063, 0.6159], ["Si", 0.6671, 0.8348, 0.617], ["Si", 0.5004, 0.9986, 0.614], ["Si", 0.6668, 0.3373, 0.6179], ["Si", 0.8341, 0.6642, 0.6168], ["Si", 0.8384, 0.169, 0.6146], ["C", 0.1625, 0.6645, 0.6002], ["C", 0.3347, 0.0004, 0.5998], ["C", 0.1641, 0.1604, 0.5988], ["C", 0.3343, 0.5014, 0.5993], ["C", 0.4997, 0.8326, 0.6012], ["C", 0.4993, 0.3362, 0.6024], ["C", 0.668, 0.6672, 0.602], ["C", 0.8332, 0.001, 0.6013], ["C", 0.668, 0.1686, 0.6027], ["C", 0.8335, 0.4984, 0.6014], ["C", 0.9996, 0.833, 0.6018], ["C", 0.005, 0.3326, 0.6005], ["Si", 0.1649, 0.6655, 0.5582], ["Si", 0.3332, 0.9997, 0.5573], ["Si", 0.1655, 0.165, 0.5571], ["Si", 0.3338, 0.5007, 0.5581], ["Si", 0.5007, 0.8329, 0.5589], ["Si", 0.5003, 0.3346, 0.5585], ["Si", 0.6668, 0.6671, 0.5594], ["Si", 0.8329, 0.9998, 0.5589], ["Si", 0.6675, 0.1672, 0.5592], ["Si", 0.8334, 0.4999, 0.559], ["Si", 0.9991, 0.8327, 0.559], ["Si", 0.0012, 0.3334, 0.5583], ["C", 0.1667, 0.5, 0.5443], ["C", 0.3333, 0.8333, 0.5443], ["C", 0.1667, 1.0, 0.5443], ["C", 0.3333, 0.3333, 0.5443], ["C", 0.5, 0.6667, 0.5443], ["C", 0.5, 0.1667, 0.5443], ["C", 0.6667, 0.5, 0.5443], ["C", 0.8333, 0.8333, 0.5443], ["C", 0.6667, 1.0, 0.5443], ["C", 0.8333, 0.3333, 0.5443], ["C", 0.0, 0.6667, 0.5443], ["C", 0.0, 0.1667, 0.5443], ["Si", 0.1667, 0.5, 0.5018], ["Si", 0.3333, 0.8333, 0.5018], ["Si", 0.1667, 1.0, 0.5018], ["Si", 0.3333, 0.3333, 0.5018], ["Si", 0.5, 0.6667, 0.5018], ["Si", 0.5, 0.1667, 0.5018], ["Si", 0.6667, 0.5, 0.5018], ["Si", 0.8333, 0.8333, 0.5018], ["Si", 0.6667, 1.0, 0.5018], ["Si", 0.8333, 0.3333, 0.5018], ["Si", 0.0, 0.6667, 0.5018], ["Si", 0.0, 0.1667, 0.5018], ["C", 0.1667, 0.6667, 0.4877], ["C", 0.3333, 0.0, 0.4877], ["C", 0.1667, 0.1667, 0.4877], ["C", 0.3333, 0.5, 0.4877], ["C", 0.5, 0.8333, 0.4877], ["C", 0.5, 0.3333, 0.4877], ["C", 0.6667, 0.6667, 0.4877], ["C", 0.8333, 0.0, 0.4877], ["C", 0.6667, 0.1667, 0.4877], ["C", 0.8333, 0.5, 0.4877], ["C", 0.0, 0.8333, 0.4877], ["C", 0.0, 0.3333, 0.4877], ["Si", 0.1667, 0.6667, 0.4453], ["Si", 0.3333, 0.0, 0.4453], ["Si", 0.1667, 0.1667, 0.4453], ["Si", 0.3333, 0.5, 0.4453], ["Si", 0.5, 0.8333, 0.4453], ["Si", 0.5, 0.3333, 0.4453], ["Si", 0.6667, 0.6667, 0.4453], ["Si", 0.8333, 0.0, 0.4453], ["Si", 0.6667, 0.1667, 0.4453], ["Si", 0.8333, 0.5, 0.4453], ["Si", 0.0, 0.8333, 0.4453], ["Si", 0.0, 0.3333, 0.4453], ["C", 1.0, 0.5, 0.4314], ["C", 0.1667, 0.8333, 0.4314], ["C", 0.0, 0.0, 0.4314], ["C", 0.1667, 0.3333, 0.4314], ["C", 0.3333, 0.6667, 0.4314], ["C", 0.3333, 0.1667, 0.4314], ["C", 0.5, 0.5, 0.4314], ["C", 0.6667, 0.8333, 0.4314], ["C", 0.5, 1.0, 0.4314], ["C", 0.6667, 0.3333, 0.4314], ["C", 0.8333, 0.6667, 0.4314], ["C", 0.8333, 0.1667, 0.4314], ["Si", 1.0, 0.5, 0.3889], ["Si", 0.1667, 0.8333, 0.3889], ["Si", 0.0, 0.0, 0.3889], ["Si", 0.1667, 0.3333, 0.3889], ["Si", 0.3333, 0.6667, 0.3889], ["Si", 0.3333, 0.1667, 0.3889], ["Si", 0.5, 0.5, 0.3889], ["Si", 0.6667, 0.8333, 0.3889], ["Si", 0.5, 1.0, 0.3889], ["Si", 0.6667, 0.3333, 0.3889], ["Si", 0.8333, 0.6667, 0.3889], ["Si", 0.8333, 0.1667, 0.3889], ["C", 0.1667, 0.6667, 0.3747], ["C", 0.3333, 0.0, 0.3747], ["C", 0.1667, 0.1667, 0.3747], ["C", 0.3333, 0.5, 0.3747], ["C", 0.5, 0.8333, 0.3747], ["C", 0.5, 0.3333, 0.3747], ["C", 0.6667, 0.6667, 0.3747], ["C", 0.8333, 0.0, 0.3747], ["C", 0.6667, 0.1667, 0.3747], ["C", 0.8333, 0.5, 0.3747], ["C", 0.0, 0.8333, 0.3747], ["C", 0.0, 0.3333, 0.3747], ["H", 0.1667, 0.6667, 0.3507], ["H", 0.3333, 0.0, 0.3507], ["H", 0.1667, 0.1667, 0.3507], ["H", 0.3333, 0.5, 0.3507], ["H", 0.5, 0.8333, 0.3507], ["H", 0.5, 0.3333, 0.3507], ["H", 0.6667, 0.6667, 0.3507], ["H", 0.8333, 0.0, 0.3507], ["H", 0.6667, 0.1667, 0.3507], ["H", 0.8333, 0.5, 0.3507], ["H", 0.0, 0.8333, 0.3507], ["H", 0.0, 0.3333, 0.3507], ["Si", 0.9974, 0.4998, 0.001], ["Si", 0.1661, 0.8385, 0.9995], ["Si", 0.9947, 0.0001, 0.0022], ["Si", 0.1671, 0.3354, 0.9982], ["Si", 0.3327, 0.6655, 0.9983], ["Si", 0.3309, 0.1632, 0.9996], ["Si", 0.4992, 0.5005, 0.9996], ["Si", 0.6722, 0.8368, 0.0002], ["Si", 0.5014, 0.9972, 0.9991], ["Si", 0.6668, 0.3343, 0.002], ["Si", 0.832, 0.6628, 0.0037], ["Si", 0.8344, 0.1724, 0.9985], ["C", 0.1654, 0.6698, 0.0123], ["C", 0.335, 0.9994, 0.0135], ["C", 0.166, 0.1659, 0.0132], ["C", 0.3329, 0.5004, 0.0142], ["C", 0.502, 0.8327, 0.0129], ["C", 0.4973, 0.3309, 0.0133], ["C", 0.6672, 0.668, 0.0143], ["C", 0.8322, 0.0043, 0.0149], ["C", 0.6644, 0.1657, 0.0134], ["C", 0.8327, 0.4979, 0.0168], ["C", 0.9992, 0.8337, 0.0145], ["C", 0.0012, 0.3358, 0.0137], ["Si", 0.1665, 0.6672, 0.0558], ["Si", 0.3339, 0.9998, 0.0562], ["Si", 0.1669, 0.1672, 0.0561], ["Si", 0.333, 0.5001, 0.056], ["Si", 0.5006, 0.8329, 0.0559], ["Si", 0.4987, 0.3323, 0.0562], ["Si", 0.6661, 0.6671, 0.0567], ["Si", 0.8328, 0.0012, 0.0567], ["Si", 0.6661, 0.166, 0.0562], ["Si", 0.8333, 0.4991, 0.0579], ["Si", 0.0002, 0.8333, 0.0569], ["Si", 0.0005, 0.3338, 0.0561], ["C", 0.1667, 0.5, 0.0705], ["C", 0.3333, 0.8333, 0.0705], ["C", 0.1667, 1.0, 0.0705], ["C", 0.3333, 0.3333, 0.0705], ["C", 0.5, 0.6667, 0.0705], ["C", 0.5, 0.1667, 0.0705], ["C", 0.6667, 0.5, 0.0705], ["C", 0.8333, 0.8333, 0.0705], ["C", 0.6667, 1.0, 0.0705], ["C", 0.8333, 0.3333, 0.0705], ["C", 0.0, 0.6667, 0.0705], ["C", 0.0, 0.1667, 0.0705], ["Si", 0.1667, 0.5, 0.113], ["Si", 0.3333, 0.8333, 0.113], ["Si", 0.1667, 1.0, 0.113], ["Si", 0.3333, 0.3333, 0.113], ["Si", 0.5, 0.6667, 0.113], ["Si", 0.5, 0.1667, 0.113], ["Si", 0.6667, 0.5, 0.113], ["Si", 0.8333, 0.8333, 0.113], ["Si", 0.6667, 1.0, 0.113], ["Si", 0.8333, 0.3333, 0.113], ["Si", 0.0, 0.6667, 0.113], ["Si", 0.0, 0.1667, 0.113], ["C", 0.1667, 0.6667, 0.1271], ["C", 0.3333, 0.0, 0.1271], ["C", 0.1667, 0.1667, 0.1271], ["C", 0.3333, 0.5, 0.1271], ["C", 0.5, 0.8333, 0.1271], ["C", 0.5, 0.3333, 0.1271], ["C", 0.6667, 0.6667, 0.1271], ["C", 0.8333, 0.0, 0.1271], ["C", 0.6667, 0.1667, 0.1271], ["C", 0.8333, 0.5, 0.1271], ["C", 0.0, 0.8333, 0.1271], ["C", 0.0, 0.3333, 0.1271], ["Si", 0.1667, 0.6667, 0.1695], ["Si", 0.3333, 0.0, 0.1695], ["Si", 0.1667, 0.1667, 0.1695], ["Si", 0.3333, 0.5, 0.1695], ["Si", 0.5, 0.8333, 0.1695], ["Si", 0.5, 0.3333, 0.1695], ["Si", 0.6667, 0.6667, 0.1695], ["Si", 0.8333, 0.0, 0.1695], ["Si", 0.6667, 0.1667, 0.1695], ["Si", 0.8333, 0.5, 0.1695], ["Si", 0.0, 0.8333, 0.1695], ["Si", 0.0, 0.3333, 0.1695], ["C", 1.0, 0.5, 0.1835], ["C", 0.1667, 0.8333, 0.1835], ["C", 0.0, 0.0, 0.1835], ["C", 0.1667, 0.3333, 0.1835], ["C", 0.3333, 0.6667, 0.1835], ["C", 0.3333, 0.1667, 0.1835], ["C", 0.5, 0.5, 0.1835], ["C", 0.6667, 0.8333, 0.1835], ["C", 0.5, 1.0, 0.1835], ["C", 0.6667, 0.3333, 0.1835], ["C", 0.8333, 0.6667, 0.1835], ["C", 0.8333, 0.1667, 0.1835], ["Si", 1.0, 0.5, 0.226], ["Si", 0.1667, 0.8333, 0.226], ["Si", 0.0, 0.0, 0.226], ["Si", 0.1667, 0.3333, 0.226], ["Si", 0.3333, 0.6667, 0.226], ["Si", 0.3333, 0.1667, 0.226], ["Si", 0.5, 0.5, 0.226], ["Si", 0.6667, 0.8333, 0.226], ["Si", 0.5, 1.0, 0.226], ["Si", 0.6667, 0.3333, 0.226], ["Si", 0.8333, 0.6667, 0.226], ["Si", 0.8333, 0.1667, 0.226], ["C", 0.1667, 0.6667, 0.2401], ["C", 0.3333, 0.0, 0.2401], ["C", 0.1667, 0.1667, 0.2401], ["C", 0.3333, 0.5, 0.2401], ["C", 0.5, 0.8333, 0.2401], ["C", 0.5, 0.3333, 0.2401], ["C", 0.6667, 0.6667, 0.2401], ["C", 0.8333, 0.0, 0.2401], ["C", 0.6667, 0.1667, 0.2401], ["C", 0.8333, 0.5, 0.2401], ["C", 0.0, 0.8333, 0.2401], ["C", 0.0, 0.3333, 0.2401], ["H", 0.1667, 0.6667, 0.2641], ["H", 0.3333, 0.0, 0.2641], ["H", 0.1667, 0.1667, 0.2641], ["H", 0.3333, 0.5, 0.2641], ["H", 0.5, 0.8333, 0.2641], ["H", 0.5, 0.3333, 0.2641], ["H", 0.6667, 0.6667, 0.2641], ["H", 0.8333, 0.0, 0.2641], ["H", 0.6667, 0.1667, 0.2641], ["H", 0.8333, 0.5, 0.2641], ["H", 0.0, 0.8333, 0.2641], ["H", 0.0, 0.3333, 0.2641], ["O", 0.9656, 0.5004, 0.9634], ["O", 0.2081, 0.7074, 0.7856], ["O", 0.7027, 0.8529, 0.9627], ["O", 0.3961, 0.5973, 0.7935], ["O", 0.0634, 0.3736, 0.8463], ["O", 0.57, 0.1398, 0.7747], ["O", 0.3299, 0.663, 0.9626], ["P", 0.9716, 0.6937, 0.8439], ["Lu", 0.5562, 0.8012, 0.8604], ["O", 0.6329, 0.588, 0.6972], ["P", 0.9049, 0.2755, 0.8518], ["O", 0.059, 0.1365, 0.7277], ["P", 0.0303, 0.7803, 0.7181], ["O", 0.5448, 0.4432, 0.8674], ["O", 0.3935, 0.818, 0.8363], ["O", 0.8864, 0.1393, 0.869], ["O", 0.2064, 0.3079, 0.6473], ["O", 0.9611, 0.5495, 0.7579], ["O", 0.8344, 0.3243, 0.6961], ["O", 0.8409, 0.6654, 0.6533], ["O", 0.9528, 0.7559, 0.8145], ["Lu", 0.662, 0.3493, 0.8385], ["O", 0.039, 0.661, 0.7001], ["P", 0.2802, 0.1242, 0.8231], ["O", 0.504, 0.5009, 0.9639], ["O", 0.0796, 0.6433, 0.843], ["O", 0.9294, 0.9571, 0.7658], ["O", 0.3217, 0.1389, 0.9617], ["P", 0.5383, 0.1768, 0.7424], ["O", 0.2567, 0.216, 0.7998], ["Lu", 0.7663, 0.4831, 0.6928], ["O", 0.3031, 0.3737, 0.8957], ["O", 0.1744, 0.0856, 0.8491], ["O", 0.8334, 0.1852, 0.963], ["O", 0.8176, 0.5646, 0.8525], ["O", 0.9892, 0.4688, 0.6522], ["O", 0.8519, 0.7987, 0.9261], ["Lu", 0.837, 0.215, 0.9158], ["O", 0.6784, 0.8446, 0.6531], ["Lu", 0.1783, 0.1778, 0.6846], ["Lu", 0.7523, 0.6472, 0.8895], ["O", 0.3356, 0.8608, 0.6953], ["O", 0.7655, 0.8309, 0.8693], ["O", 0.8551, 0.1487, 0.7555], ["O", 0.8623, 0.0289, 0.9206], ["O", 0.1394, 0.0214, 0.919], ["O", 0.4995, 0.9829, 0.9619], ["O", 0.3701, 0.3821, 0.6985], ["P", 0.4769, 0.5315, 0.6873], ["O", 0.819, 0.5056, 0.919], ["O", 0.3075, 0.6509, 0.6493], ["Lu", 0.9874, 0.9914, 0.8776], ["O", 0.5603, 0.0758, 0.7211], ["O", 0.0738, 0.35, 0.688], ["O", 0.2006, 0.5821, 0.738], ["Lu", 0.2042, 0.6015, 0.6906], ["O", 0.116, 0.8381, 0.7469], ["Lu", 0.4006, 0.9137, 0.7965], ["P", 0.4954, 0.9863, 0.9266], ["O", 0.8631, 0.7017, 0.7244], ["O", 0.7898, 0.9515, 0.718], ["O", 0.9966, 0.7937, 0.8713], ["O", 0.4374, 0.1835, 0.8334], ["P", 0.8446, 0.9147, 0.9431], ["O", 0.6558, 0.3353, 0.7357], ["O", 0.3468, 0.985, 0.9209], ["P", 0.9053, 0.0501, 0.7429], ["O", 0.166, 0.869, 0.962], ["O", 0.6257, 0.8108, 0.8137], ["O", 0.6927, 0.3635, 0.9648], ["O", 0.1723, 0.3403, 0.9624], ["O", 0.8335, 0.3326, 0.8746], ["P", 0.9365, 0.3259, 0.6732], ["O", 0.7344, 0.4426, 0.797], ["O", 0.476, 0.9907, 0.6509], ["O", 0.4935, 0.8645, 0.9099], ["Lu", 0.5521, 0.8773, 0.7181], ["O", 0.1971, 0.8432, 0.6499], ["P", 0.3338, 0.9511, 0.6691], ["O", 0.974, 0.9869, 0.9656], ["Lu", 0.175, 0.0615, 0.7632], ["O", 0.6381, 0.6732, 0.7689], ["O", 0.0734, 0.4416, 0.786], ["Lu", 0.8226, 0.3186, 0.7758], ["O", 0.6663, 0.356, 0.6533], ["Lu", 0.8253, 0.6513, 0.7759], ["P", 0.8266, 0.5027, 0.952], ["O", 0.5202, 0.8299, 0.7645], ["O", 0.3821, 0.1469, 0.7408], ["Lu", 0.3478, 0.505, 0.9378], ["O", 0.4875, 0.5252, 0.6521], ["O", 0.6143, 0.1328, 0.9161], ["O", 0.8607, 0.1911, 0.6522], ["O", 0.4381, 0.6465, 0.6982], ["Lu", 0.8313, 0.8283, 0.6812], ["P", 0.235, 0.0048, 0.9404], ["P", 0.4339, 0.4842, 0.8783], ["O", 0.2453, 0.9857, 0.8035], ["Lu", 0.2262, 0.5755, 0.8251], ["O", 0.832, 0.6364, 0.967], ["P", 0.1153, 0.5744, 0.7656], ["P", 0.5454, 0.7207, 0.7861], ["O", 0.8052, 0.2423, 0.8238], ["O", 0.3956, 0.5638, 0.8543], ["O", 0.0593, 0.9096, 0.6981], ["O", 0.3274, 0.0898, 0.6717], ["O", 0.5261, 0.6119, 0.9013], ["O", 0.0009, 0.0098, 0.6521]]}, "definitions": "The barrier for holes is the channel's valence edge less the insulator's, and that for electrons is the insulator's conduction edge less the channel's. By our own rule, the glass's valence edge passes over one filled level for every 20 anions, which in oxides usually puts it 0.2 to 0.7 eV under the highest, and with nitrogen can put it further. Its conduction edge passes over up to as many empty levels that are spread over fewer than ten atoms.", "run_times": ["r²SCAN and HSE06 on the channel's crystal (8 atoms): 8 s on 16 vCPUs (Intel Xeon).", "melt, quench and vibrations of the glass with PET-MAD, 6 runs (108 atoms): 1,271 to 2,222 s each on 4 vCPUs (AMD EPYC, Intel Xeon).", "r²SCAN relaxation of the glass in the DFT code, 6 runs (108 atoms): 441 to 1,152 s each on 16 vCPUs (AMD EPYC, Intel Xeon).", "levels of the glass in the DFT code, once with HSE06 and twice with dielectric-dependent PBE0, 6 runs (108 atoms): 359 to 1,493 s each on 16 vCPUs (AMD EPYC, Intel Xeon).", "melt and quench of the insulator on the channel with PET-MAD, 10 runs (276 atoms): 870 to 1,468 s each on 16 vCPUs (AMD EPYC, Intel Xeon).", "r²SCAN relaxation of the stack in the DFT code, 10 runs (372 atoms): 247 to 633 s each on 16 vCPUs (AMD EPYC, Intel Xeon)."]}